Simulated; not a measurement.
{"formula": "Na2YRhO4", "space_group": "P2/m", "property": "relaxed structure and formation energy", "method": {"name": "r²SCAN", "program": "dft", "known_error": "On oxides and halides in our tests, it missed measured formation enthalpies by 0.07 eV per atom and volumes by 1% on average. Its competing phases and elements may have used any of our builds. Put on one zero, their energies agreed within 0.13 meV per atom in nine of ten, but about one magnetic run in fifty ended in another state."}, "notes": ["A learned potential took the relaxation's first steps, and DFT finished it. No distortion of lower symmetry was looked for, except any that an order of spins or orbitals brings, so the crystal may be unstable against one.", "The hull is built from a list of measured and predicted phases of these elements, in the same method. Most of those were relaxed by a learned potential and then loosely by DFT, which in a few left the potential's cell as it was.", "In our tests the cohesive energies of 22 transition metals missed by 0.4 eV per atom on average, and a compound carries its elements' errors in proportion.", "A label such as Na1 counts that element's sites, in the structure's order.", "The formation energy is relative to bcc Na, hcp Y (ferromagnetic in r²SCAN, unlike the real metal; the moments lower that metal by about 40 meV per Y atom), fcc Rh and O₂ molecules.", "Our list of phases has no other structure of this formula, so none was compared.", "In our tests on compounds of Rh, Ir, Pd, Pt or Au with oxygen or a halogen, the gap in r²SCAN was typically 30 to 50% narrower than HSE06's, which may itself be too wide."], "values": {"formation_energy_eV_per_atom": -2.149, "energy_above_hull_meV_per_atom": 53, "cohesive_energy_eV_per_atom": 5.03, "band_gap_eV": 1.47, "gap_is_direct": true, "least_direct_gap_eV": 1.47, "density_g_per_cm3": 5.2, "volume_Å3_per_atom": 12.04, "magnetic_order": "none", "dimensions_of_bonding": 3, "is_polar": false, "nearest_neighbours_Å": {"Rh–O": 2.12, "Y–O": 2.24, "Na–O": 2.33}, "neighbours": {"Na1": "6 O (2 at 2.42 and 4 at 2.50 Å) [NaO₆ octahedron, angles 82 to 98°]", "Na2": "6 O (2 at 2.33 and 4 at 2.38 Å) [NaO₆ octahedron, angles 79 to 101°]", "Y": "6 O (4 at 2.24 and 2 at 2.26 Å) [YO₆ octahedron, angles 85 to 95°]", "Rh": "6 O (4 at 2.12 and 2 at 2.14 Å) [RhO₆ octahedron, angles 79 to 101°]", "O1": "1 Rh at 2.14 Å, 2 Y at 2.24 Å and 3 Na (2 at 2.38 and 1 at 2.42 Å)", "O2": "2 Rh at 2.12 Å, 1 Y at 2.26 Å and 3 Na (1 at 2.33 and 2 at 2.50 Å)"}, "shortest_distances_of_other_pairs_Å": {"Na–Na": 3.14, "Y–Rh": 3.14, "Na–Y": 3.24, "Na–Rh": 3.24, "Y–Y": 3.27, "Rh–Rh": 3.27}, "lowest_mixture_of_other_formulas": [{"formula": "NaRhO2", "space_group": "R-3m", "share_of_atoms": 0.5, "formation_energy_eV_per_atom": -1.351, "structure_is_from": "the Materials Project"}, {"formula": "NaYO2", "space_group": "C2/c", "share_of_atoms": 0.5, "formation_energy_eV_per_atom": -3.053, "structure_is_from": "the Materials Project"}], "energy_above_that_mixture_meV_per_atom": 53}, "structure": {"cell": {"a": 5.367, "b": 3.27, "c": 5.81, "beta": 109.19}, "sites": [["Na", "1a", 0, 0, 0], ["Na", "1e", 0.5, 0.5, 0], ["Y", "1f", 0, 0.5, 0.5], ["Rh", "1g", 0.5, 0, 0.5], ["O", "2m", 0.252, 0, 0.7219], ["O", "2n", 0.2892, 0.5, 0.2922]], "relaxed_in": "r²SCAN", "before_relaxation": {"source": "a calculated one from the Alexandria database", "space_group": "P2/m", "cell": {"a": 5.419, "b": 3.314, "c": 5.907, "beta": 109.1}, "sites": [["Na", "1a", 0, 0, 0], ["Na", "1e", 0.5, 0.5, 0], ["Y", "1f", 0, 0.5, 0.5], ["Rh", "1g", 0.5, 0, 0.5], ["O", "2m", 0.2501, 0, 0.7216], ["O", "2n", 0.2898, 0.5, 0.2931]]}}, "notes_on_the_results": {"notes": ["Through its 6 O, Na1 shares edges with 6 Na, 4 Y and 2 Rh, and corners with 6 Rh. Through its 6 O, Na2 shares edges with 6 Na, 2 Y and 4 Rh, and corners with 6 Y. Through its 6 O, Y shares edges with 6 Na, 2 Y and 4 Rh, and corners with 6 Na. Through its 6 O, Rh shares edges with 6 Na, 4 Y and 2 Rh, and corners with 6 Na.", "No moments survive from a start with parallel spins.", "The band gap is direct, at the zone-boundary point k = (0.5, 0, −0.5). Here k is in the reciprocal axes of the conventional cell."]}, "run_times": {"relaxation_and_ground_state": ["The learned potential PET-MAD, first guess at the structure, which DFT may not use (8 atoms): 16 s on 4 vCPUs (AMD EPYC).", "r²SCAN single point, 2 runs (8 atoms): 9 s (100 k-points, spin-polarised) and 17 s (384 k-points) on 4 vCPUs (Intel Xeon).", "r²SCAN relaxation (8 atoms, 100 k-points, 6 steps): 15 s on 4 vCPUs (Intel Xeon).", "r²SCAN single point with band energies, 3 runs (8 atoms, 100 k-points): from 8 s (bands at 37 k-points) to 9 s (bands at 184 k-points) on 4 vCPUs (Intel Xeon), summing to 25 s.", "Together these used 5.5 vCPU-minutes."]}}